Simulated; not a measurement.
{"molecule": "AgCl(PH3)", "what": "The cross section and rate for the ionisation of chloro(phosphine)silver by electrons, with its polarisability, in the gas", "formula": "H3AgClP", "ligands": {"PH3": "phosphine"}, "about": "Each species is calculated as one molecule in vacuum, in its lowest form found. Molecules are chosen to fill series, and some have never been made.", "series": ["The ions of MCl(PH3), in the gas", "The ions of AgClL (L neutral), in the gas"], "method": {"structure": "The lowest form found of the neutral, a singlet, from starts that the learned potential OrbMol-v2 proposed. It was relaxed in ωB97X-D3(BJ), in PySCF.", "cross_section": "The binary-encounter-Bethe (BEB) model of Kim and Rudd (Phys. Rev. A 50, 3954), a formula with no fitted constant, on the binding and kinetic energies of Hartree–Fock orbitals from PySCF 2.15.1. Those are in def2-TZVP. The level with the largest share (95%) of the orbital that ωB97X-D3(BJ)'s ion lacks is moved to ωB97M-V's vertical ionisation energy, as is any that lies above that, and the others keep Hartree–Fock's energies, which are often too deep. The rates depend strongly on those levels, so they're rougher than the peak. It's the total over all the ions that a collision gives, but leaves out excitation followed by autoionisation. Orbitals of like energies are listed together. Atoms beyond Ne have that basis uncontracted, and SBKJC core potentials, after Huo and Kim (Chem. Phys. Lett. 319, 576). Ionisation from those cores is left out.", "on_G₀W₀'s_levels": "The same sum, on ωB97X-D3(BJ)'s orbitals in that basis, with their binding energies from PySCF's G₀W₀ (density-fitted, by analytic continuation), and with no level moved. Each estimates a band of the photoelectron spectrum, without spin–orbit coupling, though beyond about 20 eV a real band often breaks up into satellites. Levels that DFT puts deeper than 40 eV only keep DFT's energies, and are marked so. A level's make-up is Löwdin's, in the free atoms' orbitals.", "dipole_and_polarisability": "ωB97M-V without its VV10 term, in PySCF, with all electrons in x2c-TZVPPall and diffuse functions. The polarisability is the electronic part alone, from the dipole in small static fields."}, "checks_against_measurements": ["On 1 measured peak cross section of a transition metal's compound, BEB on Hartree–Fock's levels is off by 0.30 Å² (2.0%), but that is too few to judge. BEB on G₀W₀'s levels is off by 9.7%.", "The rates, and the cross sections away from the peak, aren't checked.", "On 23 measured first photoelectron bands of transition metals' compounds (mostly closed shells), G₀W₀ is off by a mean of 0.25 eV (2.6%) and at most 0.7 eV, which passes the limit of 5% that was set beforehand. Their deeper levels aren't checked.", "On 16 measured polarisabilities (of hydrides, halides, three metallocenes and OsO4), ωB97M-V is off by a mean of 0.31 Å³ (3.6%), which passes the limit of 6% that was set beforehand, as do its trends. It had no case like this one, so this counts as unchecked."], "vertical_ionisation_energy_eV": {"ωB97M-V": 9.42, "PBE0-D3(BJ)": 9.34, "r²SCAN-D4": 9.36, "B2GP-PLYP-D3(BJ)": 9.39, "CCSD(T)": 9.45}, "Hartree–Fock_orbitals_[binding_eV,kinetic_eV,electrons]": [[10.0, 26.1, 4, "moved to the ionisation energy"], [10.3, 34.0, 2], [12.0, 32.8, 2], [14.7, 93.6, 4], [14.8, 81.0, 4], [16.2, 60.1, 2], [16.5, 23.8, 4], [25.4, 10.7, 2], [26.5, 15.2, 2], [75.2, 75.7, 6], [117.0, 50.7, 2]], "BEB_cross_section_Å²": {"10 eV": 0.196, "12 eV": 1.11, "15 eV": 2.66, "20 eV": 5.51, "30 eV": 9.37, "50 eV": 12.4, "70 eV": 12.9, "100 eV": 12.5, "200 eV": 9.97, "500 eV": 5.92, "1000 eV": 3.61}, "its_peak": {"eV": 70, "Å²": 12.9}, "BEB_rate_coefficient_for_Maxwellian_electrons_m³_per_s": {"kT = 2 eV": {"value": 5.2e-16, "with_the_methods'_highest_and_lowest_ionisation_energies": [5.1e-16, 5.4e-16]}, "kT = 3 eV": {"value": 3.7e-15, "with_the_methods'_highest_and_lowest_ionisation_energies": [3.6e-15, 3.7e-15]}, "kT = 5 eV": {"value": 2.1e-14, "with_the_methods'_highest_and_lowest_ionisation_energies": [2.1e-14, 2.1e-14]}, "kT = 10 eV": {"value": 9.8e-14, "with_the_methods'_highest_and_lowest_ionisation_energies": [9.8e-14, 9.9e-14]}}, "on_G₀W₀'s_levels": {"G₀W₀_levels_[binding_eV,kinetic_eV,electrons,make-up]": [[9.5, 28.2, 4, "93% Cl 3p"], [9.9, 37.4, 2, "62% Cl 3p"], [11.4, 38.0, 2, "41% P 3p, 23% Ag 4d"], [12.5, 92.8, 4, "100% Ag 4d"], [12.8, 81.7, 4, "88% Ag 4d"], [14.6, 49.8, 2, "49% Ag 4d, 32% P 3p"], [15.7, 19.4, 4, "46% H 1s, 46% P 3p"], [22.7, 11.9, 2, "42% P 3s, 30% Cl 3s"], [22.7, 14.1, 2, "63% Cl 3s"], [65.8, 76.3, 6, "100% Ag 4p", "DFT's"], [103.7, 51.6, 2, "99% Ag 4s", "DFT's"]], "BEB_cross_section_Å²": {"10 eV": 0.175, "12 eV": 1.14, "15 eV": 3.03, "20 eV": 6.28, "30 eV": 10.6, "50 eV": 13.8, "70 eV": 14.4, "100 eV": 13.9, "200 eV": 11.0, "500 eV": 6.51, "1000 eV": 3.96}, "its_peak": {"eV": 70, "Å²": 14.4}, "BEB_rate_coefficient_for_Maxwellian_electrons_m³_per_s": {"kT = 2 eV": 5.6e-16, "kT = 3 eV": 4e-15, "kT = 5 eV": 2.4e-14, "kT = 10 eV": 1.1e-13}, "agreement": "Its first level, at 9.48 eV, is within 1% of ωB97M-V's vertical ionisation energy without its spin–orbit shift. Its peak is 11% above that on Hartree–Fock's levels, and its rate at kT = 3 eV is 11% above theirs."}, "in_ωB97M-V": {"dipole_moment_D": 8.63, "mean_polarisability_Å³": 10.6}, "atoms_in_ωB97X-D3(BJ)_Å": "Ag 0.000 0.000 0.000; Cl 0.960 -1.457 -1.477; P -0.974 1.476 1.498; H -2.370 1.460 1.648; H -0.610 1.401 2.852; H -0.794 2.855 1.302", "run_times": ["ωB97X-D3(BJ) relaxations of a neutral species, with its vibrations, and its single points in four functionals and with spin–orbit coupling, and its ions at that structure, its Hartree–Fock orbitals and its dipole in small fields, in PySCF (6 atoms): 346 s on 4 vCPUs (AMD EPYC).", "ωB97X-D3(BJ) single points of a neutral and its cation, with the neutral's Hartree–Fock orbitals and G0W0 levels, in PySCF (6 atoms): 39 s on 4 vCPUs (AMD EPYC)."]}